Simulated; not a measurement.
{"formula": "RbMg4BiSb2", "space_group": "P4/mmm", "property": "relaxed structure and formation energy", "method": {"name": "r²SCAN+rVV10", "program": "our DFT code"}, "notes": ["A learned potential took the relaxation's first steps, and DFT finished it. No distortion of lower symmetry was looked for, except any that an order of spins or orbitals brings, so the crystal may be unstable against one.", "The values with spin–orbit coupling rest on a further run, with no atom moved. All the others leave it out. In our tests on six compounds, our DFT code and VASP differed by 0.01 eV per atom on average in the coupling's effect on the formation energy.", "The hull is built from a list of measured and predicted phases of these elements, in the same method. Most of those were relaxed by a learned potential and then loosely by DFT, which in a few left the potential's cell as it was.", "Without spin–orbit coupling, which lowers free atoms of Tl, Pb, Bi and Po, the cohesive energy is too high.", "Our list of phases has no other structure of this formula, so none was compared.", "Without spin–orbit coupling, the gap in r²SCAN+rVV10 of a compound of Pb, Bi or Po can be far wider than the real one, as it is in PbTe and Bi₂Te₃.", "With spin–orbit coupling a gap in r²SCAN+rVV10 is usually too narrow, so it needn't be nearer the real one than the gap without."], "structure": {"cell": {"a": 4.726, "c": 11.241}, "sites": [["Rb", "1a", 0, 0, 0], ["Mg", "4i", 0, 0.5, 0.3332], ["Bi", "1b", 0, 0, 0.5], ["Sb", "2h", 0.5, 0.5, 0.1963]], "relaxed_in": "r²SCAN+rVV10", "before_relaxation": {"source": "a calculated one from the Open Quantum Materials Database", "space_group": "P4/mmm", "cell": {"a": 4.766, "c": 11.394}, "sites": [["Rb", "1a", 0, 0, 0], ["Mg", "4i", 0, 0.5, 0.3325], ["Bi", "1b", 0, 0, 0.5], ["Sb", "2h", 0.5, 0.5, 0.1947]]}}, "values": {"formation_energy_eV_per_atom": -0.545, "energy_above_hull_meV_per_atom": 19, "cohesive_energy_eV_per_atom": 2.57, "band_gap_eV": 0.85, "gap_is_direct": false, "least_direct_gap_eV": 1.38, "density_g_per_cm3": 4.2, "volume_Å3_per_atom": 31.38, "magnetic_order": "none", "formation_energy_with_spin_orbit_eV_per_atom": -0.534, "band_gap_with_spin_orbit_eV": 0.65, "least_direct_gap_with_spin_orbit_eV": 1.14, "dimensions_of_bonding": 3, "is_polar": false, "nearest_neighbours_Å": {"Mg–Sb": 2.82, "Mg–Bi": 3.02, "Rb–Sb": 4.0}, "neighbours": {"Rb": "8 Sb at 4.00 Å, 8 Mg at 4.43 Å and 4 Rb at 4.73 Å", "Mg": "2 Sb at 2.82 Å, 2 Bi at 3.02 Å, 4 Mg at 3.34 Å and 2 Rb at 4.43 Å [1 more Mg at 3.75 Å]", "Bi": "8 Mg at 3.02 Å [cube]", "Sb": "4 Mg at 2.82 Å and 4 Rb at 4.00 Å"}, "lowest_mixture_of_other_formulas": [{"formula": "RbMg4Bi2Sb", "space_group": "P4/mmm", "share_of_atoms": 0.5, "formation_energy_eV_per_atom": -0.522, "structure_is_from": "OQMD"}, {"formula": "Rb2Mg5Sb4", "space_group": "Cmcm", "share_of_atoms": 0.344, "formation_energy_eV_per_atom": -0.656, "structure_is_by_analogy": true}, {"formula": "Mg3Sb2", "space_group": "Ia-3", "share_of_atoms": 0.156, "formation_energy_eV_per_atom": -0.492, "structure_is_from": "the Materials Project"}], "energy_above_that_mixture_meV_per_atom": 19}, "notes_on_the_results": {"notes": ["The formation energy is relative to bcc Rb, hcp Mg, rhombohedral Bi and rhombohedral Sb.", "The Mg₃Sb₂ in the mixture lies 7 meV per atom below its usual form, which is in space group P-3m1 (COD 1539534).", "No moments survive from a start with parallel spins.", "The band gap is indirect, from a point near k = (0.08, 0.08, 0) to M. The least direct gap lies at Γ. Here k is in the reciprocal axes of the conventional cell."], "on_the_method": {"known_error": "On compounds with a large volume per atom in our tests, it missed measured formation enthalpies by 0.06 eV per atom and volumes by 1.7% on average. Its competing phases and elements may have used any of our builds. Put on one zero, their energies agreed within 0.13 meV per atom in nine of ten, but about one magnetic run in fifty ended in another state."}}, "run_times": {"relaxation_and_ground_state": ["The learned potential PET-MAD, first guess at the structure, which DFT may not use (8 atoms): 14 s on 4 vCPUs (Intel Xeon).", "Our DFT code, r²SCAN+rVV10 single point, 3 runs (8 atoms): from 5 s (64 k-points) to 27 s (32 k-points, spin-polarised) on 4 vCPUs, summing to 47 s.", "Our DFT code, r²SCAN+rVV10 relaxation (8 atoms, 72 k-points, 5 steps): 12 s on 4 vCPUs (AMD EPYC).", "Our DFT code, r²SCAN+rVV10 single point with band energies (8 atoms, 100 k-points, bands at 69 k-points): 4 s on 16 vCPUs (AMD EPYC).", "Our DFT code, r²SCAN+rVV10 single point with band energies (8 atoms, 100 k-points, bands at 13 k-points): 5 s on 4 vCPUs (AMD EPYC).", "Our DFT code, r²SCAN+rVV10+SOC single point with band energies, 2 runs (8 atoms, 64 k-points): 5 s (bands at 10 k-points) and 7 s (with a search for the band edges over many further k-points) on 16 vCPUs (AMD EPYC).", "Together these used 9.5 vCPU-minutes."]}}